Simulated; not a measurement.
{"formula": "SnSbS2Br", "space_group": "P2_1/m", "property": "refractive index and optical absorption", "method": {"name": "r²SCAN+rVV10 by independent particles, moved to HSE06's gap, without excitons, local fields, phonons or spin–orbit coupling", "program": "dft", "known_error": "In our tests on 54 crystals with direct gaps over 1.2 eV, it missed the refractive index measured below the gap by 3% on average, while Abbe numbers were about a quarter too high, and absorption near the edge was often only half the measured."}, "notes": ["Local fields would lower the index and the absorption most for light polarised perpendicular to its chains. If p, d or f levels of Sb form a band edge, spin–orbit coupling mixes them, which can brighten a weak or forbidden transition, though not one that parity forbids, and can shrink the spread between polarisations.", "The onsets share the error of HSE06's gap. In our tests on 150 semiconductors to which it gave 1 to 4 eV, HSE06 missed the measured gap by 0.3 eV on average, and was up to about 1 eV too narrow in ionic ones.", "Coordinates of k are in the reciprocal axes of the conventional cell.", "The remaining notes are on the crystal's structure and ground state.", "The gap in r²SCAN+rVV10 is typically 20 to 30% too narrow, by our tests."], "caution": "Some of these results are doubtful; see the notes after them.", "structure": {"cell": {"a": 7.915, "b": 3.899, "c": 10.1, "beta": 104.58}, "sites": [["Sn", "2e", 0.2187, 0.25, 0.0127], ["Sb", "2e", 0.7168, 0.25, 0.5401], ["S", "2e", 0.4357, 0.25, 0.3534], ["S", "2e", 0.8945, 0.25, 0.8593], ["Br", "2e", 0.1867, 0.25, 0.6443]], "relaxed_in": "r²SCAN+rVV10", "starting_structure": "a calculated one from the Alexandria database"}, "values": {"refractive_index_at_long_wavelengths": 2.68, "electronic_permittivity": 7.19, "refractive_index_at_589_nm": 3.01, "refractive_index_at_589_nm_by_polarisation": {"at 28° from a": 2.92, "along b": 3.03, "at 14° from c": 3.08}, "birefringence_at_long_wavelengths": 0.121, "birefringence_at_589_nm": 0.155, "abbe_number": null, "onset_of_direct_absorption_at_1_per_μm_eV": 2.25, "onset_above_band_gap_eV": 0.56, "onset_of_direct_absorption_at_10_per_μm_eV": 2.95, "direct_absorption_at_589_nm_per_μm": 0.093, "efficiency_of_an_ideal_solar_cell_0.5_μm_thick_by_direct_absorption_percent": 12.6}, "ground_state": {"method": "r²SCAN+rVV10", "program": "dft", "energy_above_hull_meV_per_atom": 77, "magnetic_order": "none"}, "notes_on_the_results": {"notes": ["Every transition is moved up by 0.43 eV, which makes the least direct gap 2.05 eV, as in HSE06. The band gap in HSE06 is 1.69 eV, and without phonons nothing is absorbed between the two.", "The transition across r²SCAN+rVV10's least direct gap, at the zone-boundary point k = (0.5, 0, −0.5), is forbidden or nearly so: its Kane energy 2|p|²/m is under 0.01 eV. The first transition at that point whose mean Kane energy is 1 eV or more lies 0.45 eV higher.", "Some polarisation reaches 1 per μm at 2.19 eV, and at 2.42 eV all of them do, a spread of 0.23 eV. The first polarisation lies at 29° from a and the last along b, 90° apart.", "Up to 9 eV, the mean ε₂, smoothed by 0.1 eV, has a peak of 12 at 4.8 eV.", "Light of 589 nm lies above the direct gap, so the index there is the real part of a complex one, which we haven't tested and which can change fast with the wavelength. The mean index rises by 0.3238 from 656 to 486 nm, for an Abbe number of 6.2, which doesn't count, since the crystal absorbs at or near those wavelengths.", "Sunlight (AM1.5G) offers 22.7 mA/cm² above the band gap of 1.69 eV, of which a film 500 nm thick on a mirror, with no reflection at its front, absorbs 10.0 by direct transitions. With only the radiative loss of a perfect absorber with that gap, a film's efficiency would be 12.6%. With so indirect a gap a real film also absorbs with a phonon's help, as silicon does, and could be far more efficient."]}, "run_times": {"this_property": ["HSE06 single point with band energies (10 atoms, 48 k-points, bands at 5 k-points): 22 s on 16 vCPUs (Intel Xeon).", "r²SCAN+rVV10 single point with independent-particle optics (10 atoms, 60 k-points, 30-point k-mesh for the optics, 102 bands, k·p interpolation between the k-points): 81 s on 4 vCPUs (Intel Xeon).", "r²SCAN+rVV10 single point with independent-particle optics (10 atoms, 60 k-points, 1 k-point for the optics, 20 empty bands): 57 s on 4 vCPUs (Intel Xeon).", "Together these used 15 vCPU-minutes."]}}